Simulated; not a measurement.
{"formula": "BaIr4S8", "space_group": "C2/m", "property": "refractive index and optical absorption", "method": {"name": "r²SCAN by independent particles, moved to HSE06's gap, without excitons, local fields, phonons or spin–orbit coupling", "program": "dft", "known_error": "In our tests on 54 crystals with direct gaps over 1.2 eV, it missed the refractive index measured below the gap by 3% on average, while Abbe numbers were about a quarter too high, and absorption near the edge was often only half the measured."}, "notes": ["If p, d or f levels of Ir form a band edge, spin–orbit coupling mixes them, which can brighten a weak or forbidden transition, though not one that parity forbids, and can shrink the spread between polarisations.", "The onsets share the error of HSE06's gap. In our tests on nine compounds of Pd, Pt or Ir without moments, none an oxide, fluoride or chloride, HSE06 missed the measured gap by 0.3 eV on average, either way.", "Coordinates of k are in the reciprocal axes of the conventional cell.", "The remaining notes are on the crystal's structure and ground state.", "The gap in r²SCAN is typically 20 to 30% too narrow, by our tests."], "caution": "Some of these results are doubtful; see the notes after them.", "structure": {"cell": {"a": 15.326, "b": 3.638, "c": 11.002, "beta": 128.4}, "sites": [["Ba", "2a", 0, 0, 0], ["Ir", "4i", 0.1324, 0, 0.4658], ["Ir", "4i", 0.3357, 0, 0.1819], ["S", "4i", 0.0477, 0, 0.761], ["S", "4i", 0.2954, 0, 0.9309], ["S", "4i", 0.3341, 0, 0.6493], ["S", "4i", 0.3949, 0, 0.4291]], "relaxed_in": "r²SCAN", "starting_structure": "a calculated one from the Alexandria database"}, "values": {"refractive_index_at_long_wavelengths": 3.32, "electronic_permittivity": 11.0, "refractive_index_at_589_nm": 3.91, "refractive_index_at_589_nm_by_polarisation": {"at 12° from c": 3.79, "along b": 3.96, "at 50° from a": 3.98}, "birefringence_at_long_wavelengths": 0.142, "birefringence_at_589_nm": 0.19, "abbe_number": null, "onset_of_direct_absorption_at_1_per_μm_eV": 1.84, "onset_above_band_gap_eV": 0.13, "onset_of_direct_absorption_at_10_per_μm_eV": 2.54, "direct_absorption_at_589_nm_per_μm": 4.5, "efficiency_of_an_ideal_solar_cell_0.5_μm_thick_by_direct_absorption_percent": 24.1}, "ground_state": {"method": "r²SCAN", "program": "dft", "energy_above_hull_meV_per_atom": 0, "magnetic_order": "none"}, "notes_on_the_results": {"notes": ["Every transition is moved up by 0.60 eV, which makes the least direct gap 1.78 eV, as in HSE06. The band gap in HSE06 is 1.70 eV, and without phonons nothing is absorbed between the two.", "The transition across r²SCAN's least direct gap, at the zone-boundary point k = (0, 0, 0.5), is weak: its Kane energy 2|p|²/m is 0.29 eV, as a mean over polarisations. The first transition at that point whose mean Kane energy is 1 eV or more lies 2.22 eV higher.", "Some polarisation reaches 1 per μm at 1.79 eV, and at 2.10 eV all of them do, a spread of 0.30 eV. The first polarisation lies at 20° from a and the last along b, 90° apart.", "Up to 9 eV, the mean ε₂, smoothed, has a peak of 14 at 4.3 eV.", "Light of 589 nm lies above the direct gap, so the index there is the real part of a complex one, which we haven't tested and which can change fast with the wavelength. The mean index rises by 0.3853 from 656 to 486 nm, for an Abbe number of 7.6, which doesn't count, since the crystal absorbs at or near those wavelengths.", "Sunlight (AM1.5G) offers 22.3 mA/cm² above the band gap of 1.70 eV, of which a film 500 nm thick on a mirror, with no reflection at its front, absorbs 18.7 by direct transitions. With only the radiative loss of a perfect absorber with that gap, a film's efficiency would be 24.1%.", "Spin–orbit coupling, which is left out, narrows the least direct gap by 0.09 eV, and may move the onsets by as much."]}, "run_times": {"this_property": ["HSE06 single point with band energies (13 atoms, 81 k-points, bands at 9 k-points): 43 s on 16 vCPUs (AMD EPYC).", "r²SCAN single point with independent-particle optics, 2 runs (13 atoms, 81 k-points): 23 s (1 k-point for the optics, 44 empty bands) and 7.1 min (73 empty bands) on 4 vCPUs (AMD EPYC).", "Together these used 42 vCPU-minutes."]}}